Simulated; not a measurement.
{"formula": "Sr2MgGe2O7", "space_group": "P-42_1m", "property": "surface energy and band edges", "of": {"face": "(1 0 0)", "termination": "O, with Sr at 1.28 Å beneath it as cut"}, "method": {"name": "r²SCAN on a slab, with HSE06 for the band edges that are marked so", "program": "dft", "known_error": "In our tests on ten faces, ionisation energies were on average 0.4 eV off in HSE06 and 0.8 in r²SCAN, and up to 1.1 and 1.7 too low (MgO), and seven faces' affinities 0.3 and 0.4 eV off on average, and up to 0.9 and 1.2; the surface energy is untested."}, "notes": ["The band edges are the crystal's own, and leave out the face's states in the gap.", "The cut isn't flat, but goes round some atoms.", "The cut breaks 13.8 Sr–O (2.57 to 2.59 Å) and 4.6 Mg–O (1.94 Å) bonds per nm², for the two new faces together.", "The slab is bare and stoichiometric. A learned potential (PET-OMat) chose its cut and starting positions, from which r²SCAN relaxed it, with its middle held. A reconstruction may have been missed.", "The remaining notes are on the crystal's structure and ground state.", "The gap in r²SCAN is typically 20 to 30% too narrow, by our tests."], "caution": "Some of these results are doubtful; see the notes after them.", "structure": {"cell": {"a": 8.175, "c": 5.318}, "sites": [["Sr", "4e", 0.1652, 0.6652, 0.4917], ["Mg", "2a", 0, 0, 0], ["Ge", "4e", 0.3572, 0.8572, 0.0505], ["O", "2c", 0, 0.5, 0.817], ["O", "4e", 0.3615, 0.8615, 0.7261], ["O", "8f", 0.0816, 0.1783, 0.7949]], "relaxed_in": "r²SCAN", "starting_structure": "a calculated one from the Materials Project", "slab": {"atoms": 72, "thickness_A": 24.5, "surface_cell": {"a": 5.32, "b": 8.18, "gamma": 90.0}}}, "values": {"surface_energy_J_per_m2": 1.3, "ionisation_energy_eV": 7.68, "electron_affinity_eV": 3.29, "ionisation_energy_hse06_eV": 8.5, "electron_affinity_hse06_eV": 3.01, "gap_at_face_eV": 3.13, "filled_surface_states_above_valence_top_eV": 1.26, "tensile_surface_stress_averaged_over_directions_N_per_m": 0.8, "outer_atoms_move_out_from_slab_middle_A": {"O": -0.28}}, "ground_state": {"method": "r²SCAN", "program": "dft", "energy_above_hull_meV_per_atom": 0, "magnetic_order": "none"}, "notes_on_the_results": {"notes": ["Relaxing moves O atoms by up to 1.1 Å, so the values are of a face that has rearranged, and may no longer end as it was cut."]}, "run_times": {"this_property": ["The learned potential PET-OMat, first guess at the structure, which DFT may not use (24 atoms): 9 s on 4 vCPUs (AMD EPYC).", "The learned potential PET-OMat, screening and relaxations of candidate slabs, 3 runs (at most 128 atoms): from 3.4 min (1 face) to 11 min (12 faces) on 16 vCPUs (AMD EPYC), summing to 20 min.", "r²SCAN relaxation in a fixed cell, 2 runs (4 k-points, cell with vacuum): 37 s (48 atoms, 4 steps) and 4.6 min (72 atoms, 5 steps) on 4 vCPUs (Intel Xeon).", "r²SCAN relaxation in a fixed cell, 4 runs (cell with vacuum): from 28 s (72 atoms, 4 k-points, 4 steps) to 2.1 min (120 atoms, 4 k-points, 9 steps) on 16 vCPUs (AMD EPYC), summing to 4.2 min.", "r²SCAN single point, 7 runs: from 12 s (24 atoms, 45 k-points) to 4.2 min (72 atoms, 9 k-points, cell with vacuum) on 4 vCPUs, summing to 7.5 min.", "r²SCAN single point, 5 runs (cell with vacuum): from 19 s (72 atoms, 9 k-points) to 2.0 min (120 atoms, 9 k-points) on 16 vCPUs (AMD EPYC), summing to 4.2 min.", "r²SCAN single point with band energies, 3 runs (cell with vacuum): from 42 s (72 atoms, 9 k-points, bands at 10 k-points) to 3.1 min (120 atoms, 9 k-points, bands at 14 k-points) on 16 vCPUs (AMD EPYC), summing to 5.8 min.", "r²SCAN single point with band energies, 2 runs (24 atoms, bands at 1 k-point): 15 s (16 k-points) and 21 s (36 k-points) on 4 vCPUs (AMD EPYC).", "HSE06 single point with band energies (24 atoms, 16 k-points, bands at 2 k-points): 24 s on 16 vCPUs (AMD EPYC).", "HSE06 single point (72 atoms, 4 k-points, cell with vacuum): 35 min on 32 vCPUs (AMD EPYC).", "HSE06 single point, 2 runs (48 atoms, cell with vacuum): 6.6 min (4 k-points) and 12 min (6 k-points) on 16 vCPUs (AMD EPYC).", "Together these used 34 vCPU-hours.", "These runs were for 3 cuts of its faces together."]}}